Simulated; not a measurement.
{"formula": "ZnBr2", "space_group": "I4_1/acd", "property": "relaxed structure and ground state", "method": {"name": "OFR2", "program": "VASP 6.6.1", "in_general": "The crystal is relaxed with density functional theory in VASP, a plane-wave PAW code, using OFR2, a meta-GGA functional that takes the density's Laplacian in place of the orbitals' kinetic energy, with spin. DFT starts from a learned potential's guess (PET-MAD or PET-OMat) where that lies near the starting structure, and from the starting structure too where the guess goes far. A few collinear magnetic orders are tried wherever a moment survives, and the relaxation keeps the starting symmetry unless such an order lowers it. All this is at 0 K, for perfectly ordered crystals, without zero-point energy, spin–orbit coupling, a Hubbard U or long-range dispersion forces. VASP gives the energies, forces and stresses, and our own optimiser moves the atoms and the cell, with the stress corrected for the finite cutoff. In our tests 14 of 17 magnets with up to four atoms gave a result, for 4 to 38 core-hours each, and most larger ones hadn't after three hours on 16 CPUs. Its stress missed its energy's slope by enough to move the volumes of elemental H, Mn and Fe by 4 to 5%, and its forces on Zr were noisy by up to 0.08 eV/Å. Two elements that it doesn't take here converged in it to energies that seem too low by over 0.1 eV per atom, and a compound could do the same.", "caveats": ["In our tests this functional took one or more elements, which it isn't run on, to energies that seem too low by over 0.1 eV per atom. A compound could do the same."]}, "values": {"volume_Å3_per_atom": 28.85, "density_g_per_cm3": 4.32, "formation_energy_eV_per_atom": -0.922, "band_gap_eV": 3.41, "least_direct_gap_eV": 3.41, "magnetic_order": "none"}, "structure": {"origin_choice": 2, "cell": {"a": 11.319, "c": 21.612}, "sites": [["Zn", "32g", 0.1118, 0.1244, 0.3126], ["Br", "16d", 0, 0.25, 0.0052], ["Br", "16e", 0.2366, 0, 0.25], ["Br", "32g", 0.0125, 0.0019, 0.8755]], "relaxed_in": "OFR2", "starting_structure": "a measured one from the Crystallography Open Database", "before_relaxation": {"space_group": "I4_1/acd", "origin_choice": 2, "cell": {"a": 11.389, "c": 21.773}, "sites": [["Zn", "32g", 0.1112, 0.1243, 0.3123], ["Br", "16d", 0, 0.25, 0.0043], ["Br", "16e", 0.2366, 0, 0.25], ["Br", "32g", 0.0135, 0.0028, 0.8754]]}}, "measured": ["Measured at an unlisted temperature: a = 11.389 Å and c = 21.773 Å (Zeitschrift für Kristallographie 166, 189, 1984; COD 8104393). The relaxed volume is 2.0% smaller. In the measured cell, the relaxed fractional coordinates put every atom within 0.02 Å of its measured place."], "notes_on_the_results": {"notes": ["Relaxed ZnBr₂: space group I4_1/acd, 48 atoms in the primitive cell, 28.85 Å³ per atom, 4.32 g/cm³", "Neighbours: Zn has 4 Br (2 at 2.40 and 2 at 2.41 Å) [ZnBr₄ tetrahedron, angles 104 to 112°]. Br1 has 2 Zn at 2.40 Å (105° apart). Br2 has 2 Zn at 2.41 Å (108° apart). Br3 has 2 Zn at 2.40 and 2.41 Å (105° apart). The shortest Zn–Zn distance is 3.81 Å.", "DFT ends in this structure both from the starting structure and from a learned potential's guess.", "Formation energy: −0.922 eV per atom, from hcp Zn (space group P6_3/mmc) and solid Br₂ (space group Cmce).", "Magnetism: no moments survive from a start with parallel spins.", "Band gap (OFR2): 3.41 eV, direct, at Γ."]}, "run_times": {"this_calculation": ["The learned potential PET-MAD, first guess at the structure, which DFT may not use (48 atoms): 23 s on 4 vCPUs (AMD EPYC).", "VASP, OFR2 single point, 3 runs (48 atoms): from 15 min (9 k-points, spin-polarised, light settings) to 23 min (16 k-points) on 16 vCPUs (AMD EPYC), summing to 56 min.", "The learned potential PET-OMat, finite-difference Hessian to precondition DFT's relaxation, 2 runs (48 atoms): 11 to 13 s each on 4 vCPUs (AMD EPYC).", "VASP, OFR2 relaxation (48 atoms, 9 k-points, 7 steps): 89 min on 32 vCPUs (AMD EPYC).", "VASP, OFR2 relaxation (48 atoms, 4 k-points, 4 steps): 37 min on 16 vCPUs (AMD EPYC).", "VASP, OFR2 single point with band energies (48 atoms, 2×2×2 k-mesh, bands at 23 k-points): 40 min on 16 vCPUs (AMD EPYC).", "Together these used 83 vCPU-hours."]}}